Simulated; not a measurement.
{"formula": "CaHfWO6", "space_group": "P-31c", "property": "relaxed structure and formation energy", "method": {"name": "r²SCAN", "program": "dft", "known_error": "On oxides and halides in our tests, it missed measured formation enthalpies by 0.07 eV per atom and volumes by 1% on average. Its competing phases and elements may have used one too. Put on one zero, their energies agreed within 0.13 meV per atom in nine of ten, but about one magnetic run in fifty ended in another state."}, "notes": ["A learned potential took the relaxation's first steps, and DFT finished it. No distortion of lower symmetry was looked for, except any that an order of spins or orbitals brings, so the crystal may be unstable against one.", "The values with spin–orbit coupling rest on a further run, with no atom moved. All the others leave it out.", "The hull is built from a list of measured and predicted phases of these elements, in the same method. Most of those were relaxed by a learned potential and then loosely by DFT, which in a few left the potential's cell as it was.", "In our tests the cohesive energies of 22 transition metals missed by 0.4 eV per atom on average, and a compound carries its elements' errors in proportion.", "The formation energy is relative to fcc Ca, hcp Hf, bcc W and O₂ molecules.", "Our list of phases has no other structure of this formula, so none was compared.", "In a wide-gap oxide of Ti, V, Nb, Ta, Mo or W, the gap in r²SCAN is typically 0 to 15% below the measured edge of absorption, by our tests."], "values": {"formation_energy_eV_per_atom": -3.079, "energy_above_hull_meV_per_atom": 106, "cohesive_energy_eV_per_atom": 6.8, "band_gap_eV": 3.89, "gap_is_direct": false, "least_direct_gap_eV": 3.95, "density_g_per_cm3": 6.88, "volume_Å3_per_atom": 13.36, "magnetic_order": "none", "formation_energy_with_spin_orbit_eV_per_atom": -3.071, "band_gap_with_spin_orbit_eV": 3.8, "least_direct_gap_with_spin_orbit_eV": 3.84, "dimensions_of_bonding": 3, "is_polar": false, "nearest_neighbours_Å": {"W–O": 1.92, "Hf–O": 2.07, "Ca–O": 2.4}, "neighbours": {"Ca": "6 O at 2.40 Å [CaO₆ octahedron]", "Hf": "6 O at 2.07 Å [HfO₆ octahedron, angles 76 to 96°]", "W": "6 O at 1.92 Å [WO₆ octahedron, angles 83 to 93°]", "O": "1 W at 1.92 Å, 1 Hf at 2.07 Å (W–O–Hf 100°) and 1 Ca at 2.40 Å"}, "shortest_distances_of_other_pairs_Å": {"Hf–W": 3.07, "Ca–Hf": 3.93, "Ca–W": 3.93}, "lowest_mixture_of_other_formulas": [{"formula": "CaWO4", "space_group": "I4_1/a", "share_of_atoms": 0.667, "formation_energy_eV_per_atom": -2.876, "structure_is_from": "the Materials Project"}, {"formula": "HfO2", "space_group": "P2_1/c", "share_of_atoms": 0.333, "formation_energy_eV_per_atom": -3.802, "structure_is_from": "the Materials Project"}], "energy_above_that_mixture_meV_per_atom": 106}, "structure": {"cell": {"a": 5.313, "c": 9.839}, "sites": [["Ca", "2b", 0, 0, 0], ["Hf", "2c", "1/3", "2/3", 0.25], ["W", "2d", "2/3", "1/3", 0.25], ["O", "12i", 0.0215, 0.3786, 0.6412]], "relaxed_in": "r²SCAN", "before_relaxation": {"source": "a calculated one from the Alexandria database", "space_group": "P-31c", "cell": {"a": 5.371, "c": 10.008}, "sites": [["Ca", "2b", 0, 0, 0], ["Hf", "2c", "1/3", "2/3", 0.25], ["W", "2d", "2/3", "1/3", 0.25], ["O", "12i", 0.018, 0.3762, 0.6417]]}}, "notes_on_the_results": {"notes": ["Through its 6 O, Ca shares corners with 6 Hf and 6 W. Through its 6 O, Hf shares edges with 3 W, and corners with 6 Ca. Through its 6 O, W shares edges with 3 Hf, and corners with 6 Ca.", "No moments survive from a start with parallel spins.", "The band gap is indirect, from M to Γ. The least direct gap lies at Γ."]}, "run_times": {"relaxation_and_ground_state": ["The learned potential PET-MAD, first guess at the structure, which DFT may not use (18 atoms): 10 s on 4 vCPUs (Intel Xeon).", "r²SCAN single point, 3 runs (18 atoms): from 9 s (32 k-points) to 21 s (196 k-points) on 4 vCPUs (AMD EPYC), summing to 47 s.", "r²SCAN relaxation (18 atoms, 48 k-points, 5 steps): 13 s on 4 vCPUs (AMD EPYC).", "r²SCAN single point with band energies (18 atoms, 48 k-points, bands at 52 k-points): 8 s on 16 vCPUs (AMD EPYC).", "r²SCAN single point with band energies (18 atoms, 48 k-points, bands at 9 k-points): 9 s on 4 vCPUs (AMD EPYC).", "r²SCAN+SOC single point with band energies (18 atoms, 32 k-points, bands at 9 k-points): 10 s on 16 vCPUs (AMD EPYC).", "Together these used 10 vCPU-minutes."]}}